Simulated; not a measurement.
{"formula": "C13H6S12", "space_group": "P-1", "property": "band gap", "method": {"name": "HSE06, without phonons or spin–orbit coupling, but for the values that name the coupling", "program": "dft", "known_error": ""}, "notes": ["HSE06's band edges were sought on its k-mesh, at points where the ground state's bands lie at or near their edges, and where its own levels pointed to a narrower gap. So a place that symmetry doesn't fix is usually taken from those bands, and is only rough.", "Coordinates of k are in the reciprocal axes of the conventional cell."], "values": {"band_gap_eV": 1.77, "gap_type": "indirect", "valence_top_at": "Γ", "conduction_bottom_at": "zone-boundary point k = (0.5, 0.5, 0)", "least_direct_gap_eV": 2.05, "least_direct_gap_at": "near k = (0.32, 0.15, 0.14)", "band_gap_with_spin_orbit_eV": 1.77}, "structure": {"cell": {"a": 6.383, "b": 9.222, "c": 17.008, "alpha": 83.24, "beta": 81.9, "gamma": 69.68}, "sites": [["C", "2i", 0.033, 0.1347, 0.226], ["C", "2i", 0.036, 0.8819, 0.4243], ["C", "2i", 0.0702, 0.9797, 0.3619], ["C", "2i", 0.0813, 0.4943, 0.3588], ["C", "2i", 0.0873, 0.6675, 0.5371], ["C", "2i", 0.0928, 0.3604, 0.1052], ["C", "2i", 0.0977, 0.7372, 0.16], ["C", "2i", 0.1174, 0.5913, 0.2963], ["C", "2i", 0.1341, 0.2789, 0.4705], ["C", "2i", 0.2562, 0.0774, 0.2338], ["C", "2i", 0.2903, 0.8618, 0.044], ["C", "2i", 0.2999, 0.3261, 0.147], ["C", "2i", 0.3162, 0.6875, 0.1727], ["H", "2i", -0.0137, 0.4812, 0.1114], ["H", "2i", 0.1355, 0.3413, 0.042], ["H", "2i", 0.2595, 0.3717, 0.2056], ["H", "2i", 0.2645, 0.9718, 0.0685], ["H", "2i", 0.3374, 0.8689, 0.98], ["H", "2i", 0.4163, 0.3776, 0.1113], ["S", "2i", 0.0321, 0.8156, 0.0642], ["S", "2i", 0.0852, 0.7592, 0.8578], ["S", "2i", 0.096, 0.2854, 0.7602], ["S", "2i", 0.1479, 0.8893, 0.6893], ["S", "2i", 0.1876, 0.5112, 0.6056], ["S", "2i", 0.234, 0.1219, 0.5388], ["S", "2i", 0.2575, 0.7579, 0.4772], ["S", "2i", 0.3043, 0.3685, 0.4102], ["S", "2i", 0.3354, 0.9927, 0.3277], ["S", "2i", 0.3859, 0.6047, 0.2668], ["S", "2i", 0.4548, 0.1187, 0.1628], ["S", "2i", 0.49, 0.2909, 0.9072]], "relaxed_in": "r²SCAN+rVV10", "starting_structure": "a measured one from the Crystallography Open Database"}, "ground_state": {"method": "r²SCAN+rVV10", "program": "dft", "energy_above_hull_meV_per_atom": 301, "band_gap_eV": 1.0, "magnetic_order": "none"}, "notes_on_the_results": {"notes": ["Spin–orbit coupling doesn't change the gap in r²SCAN on this structure, and so is taken not to change HSE06's."]}, "run_times": {"this_property": ["HSE06 single point with band energies (62 atoms, 6 k-points, bands at 7 k-points): 48 s on 32 vCPUs (Intel Xeon).", "r²SCAN single point, 2 runs (62 atoms): 19 s (16 k-points) and 35 s (40 k-points) on 16 vCPUs (Intel Xeon).", "r²SCAN single point with band energies, 3 runs (62 atoms, 16 k-points): from 21 s (bands at 15 k-points) to 54 s (bands at 58 k-points) on 16 vCPUs (Intel Xeon), summing to 98 s.", "r²SCAN+SOC single point with band energies (62 atoms, 16 k-points, with a search for the band edges over many further k-points): 88 s on 16 vCPUs (Intel Xeon).", "Together these used 90 vCPU-minutes.", "Of these, the runs added for a study of the band edges with spin–orbit coupling (methods run: r²SCAN, r²SCAN+SOC) used 64 vCPU-minutes.", "A calculation may also rest on runs that weren't added for it."]}}